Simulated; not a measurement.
{"subject": "a clean grain boundary", "material": "Os (hcp)", "boundary": "(21-33) twin boundary", "method": "Plane-wave PAW DFT in our DFT code, at 0 K, without vibrations or spin–orbit coupling. The cell is a periodic bicrystal of 64 atoms, with two equivalent boundaries about 12 Å apart. r²SCAN relaxed its atoms (to 0.01 eV/Å, from a shaken start in place of the program's test for saddles) and its third vector, with the other two held at r²SCAN's bulk lattice. The boundary's energy is the bicrystal's excess over the perfect crystal, on the same k-points in the plane. The work of separation is the energy to part one boundary into two faces in the same repeat, so it has no plastic work and no larger reconstruction. The faces are as the cut leaves them, and may keep part of the boundary. r²SCAN relaxed the faces on a coarser mesh, and their energy is on the bicrystal's. The values in PBEsol and RPBE are single points on r²SCAN's structures, scaled evenly to each method's own bulk volume. The bicrystal's mesh has 90 k-points, a Gaussian smearing of 0.15 eV is extrapolated to none, and the smooth cutoff's middle is 540 eV in r²SCAN, 450 eV in PBEsol and 450 eV in RPBE. The search for lower electronic states was on for these energies.", "search": "Potentials only proposed the structures. 508 trials, many with annealing, varied the grains' slide and the boundary's number of atoms, in repeats of up to 2 coincidence cells. Most ran on the learned potential NEP89, and the learned potential PET-MAD ranked the best. The first two searches, which were independent, ended on the same energy. No other form came close on the potential, and r²SCAN relaxed this one. The cut is the weakest that the potential found among 54 flat and wavy ones, with the two weakest compared in r²SCAN.", "lab_check": "This sort missed its lab check, of clean boundaries in metals. The median of three of our higher-energy boundaries stood for a polycrystal. The energies were measured hot, and ours are at 0 K. Works of separation are unchecked.", "our_tests": "These are of samples from all our crystals. Of 62 boundaries searched again, about three times as long and from other seeds, 4 fell by 3 to 5% in energy and no other by over 1%. In 30, grains 1.7 times as thick changed the energy by 1.3% on average (at most 6.5%), and the excess volume by 0.03 Å (10% of its mean). Relaxing 13 again, with no symmetry and the program's own tolerances and test for saddles, left 12 within 0.5%, while one grain of the other transformed. On six, VASP's r²SCAN was within 3% of our DFT code's in the work of separation, and in the energy within 4%, or 0.003 J/m² for a twin of 0.02.", "geometry": {"relation": "The upper grain is the lower one turned by 180° about the boundary's normal.", "disorientation_deg": 67, "lower_grain's_directions": {"x": "[11-2-3]"}, "r²SCAN_lattice_constants_A": [2.738, 2.738, 4.318], "in_series": ["twins by 180° about the boundary's normal"]}, "boundary_energy_J_m2": {"r²SCAN": 2.401, "PBEsol": 2.496, "RPBE": 2.206}, "work_of_separation_J_m2": {"r²SCAN": 5.67, "PBEsol": 5.95, "RPBE": 4.83}, "agreement": "The methods agree on the sign of the boundary's energy, and span 12% of r²SCAN's value. The methods agree on the sign of the work of separation, and span 20% of r²SCAN's value.", "r²SCAN_plain_faces": {"about": "r²SCAN relaxed the perfect crystal's slab, 14 Å thick or more and in its smallest repeat, at the flat cut on this plane that the potential found weakest. Where the grains' planes differ, it's the mean of their two slabs. The work to those faces is the work of that cleaving less the boundary's energy.", "work_of_cleaving_the_perfect_crystal_J_m2": 8.07, "work_of_separation_to_those_faces_J_m2": 5.67}, "r²SCAN_form": {"about": "A bond joins atoms within 3.28 Å. An atom is disturbed if its nearest shells, of twelve or more atoms, lie, as a root mean square, over a tenth of the shortest bond from their places in either grain. A hole's radius is the distance from its middle to the nearest nucleus. Counts are for one boundary.", "excess_volume_A3_per_A2": 0.29, "repeat_in_coincidence_cells": 1, "repeat's_area_A2": 36.8, "the_boundary's_plane_is": "no mirror or glide plane", "disturbed_atoms_per_nm2": 32.6, "net_bonds_missing_per_nm2": 21.7, "bonds_cut_in_separation_per_nm2": 51.6, "shortest_distances_A": {"bicrystal": {"Os–Os": 2.48}, "bulk": {"Os–Os": 2.68}}, "roomiest_hole's_radius_A": {"bicrystal": 2.16, "bulk": 1.91}}, "r²SCAN_sites": {"about": "The 12 most disturbed of the boundary's unlike sites, and then the bulk's.", "columns": ["element", "height_over_the_boundary_A", "in_each_repeat", "bonds", "shortest_bond_A", "mean_bond_A", "voronoi_volume_A3", "bader_charge_e"], "rows": [["Os", 0.4, 1, 11, 2.52, 2.71, 14.6, -0.02], ["Os", 0.52, 1, 11, 2.48, 2.7, 14.6, 0.0], ["Os", 0.92, 1, 10, 2.65, 2.72, 15.7, 0.0], ["Os", -0.7, 1, 11, 2.64, 2.73, 15.0, -0.04], ["Os", -0.66, 1, 11, 2.58, 2.72, 14.8, 0.01], ["Os", 1.08, 1, 10, 2.59, 2.72, 16.0, 0.01], ["Os", -1.63, 1, 10, 2.48, 2.63, 14.2, -0.02], ["Os", 1.86, 1, 11, 2.58, 2.68, 14.2, -0.01], ["Os", 1.92, 1, 11, 2.63, 2.69, 14.4, 0.02], ["Os", -1.67, 1, 11, 2.52, 2.66, 13.9, -0.02], ["Os", -2.19, 1, 11, 2.59, 2.75, 15.6, 0.01], ["Os", -2.0, 1, 10, 2.65, 2.73, 15.8, -0.01], ["Os", "bulk", null, 12, 2.68, 2.71, 14.0, 0.0]]}, "r²SCAN_structure": {"about": "The relaxed bicrystal, in Cartesian Å. One boundary lies at z = 12.46, and the other at about 0.", "cell": [[5.113, 0.0, 0.0], [0.733, 7.207, 0.0], [0.0, 0.0, 24.924]], "atoms": ["Os 2.67 4.47 0.40", "Os 5.27 3.59 0.52", "Os 3.41 6.96 0.92", "Os 0.87 6.21 1.08", "Os 3.41 2.31 1.86", "Os 0.88 1.47 1.92", "Os 4.18 4.83 2.58", "Os 1.61 4.02 2.74", "Os 4.16 0.13 3.24", "Os 2.33 6.55 3.40", "Os 4.88 2.64 4.08", "Os 2.32 1.86 4.21", "Os 5.64 5.18 4.85", "Os 3.09 4.40 4.98", "Os 0.51 0.48 5.60", "Os 3.80 6.92 5.73", "Os 1.23 3.02 6.34", "Os 3.79 2.22 6.46", "Os 1.98 5.56 7.13", "Os 4.54 4.77 7.25", "Os 2.00 0.86 7.93", "Os 4.56 0.09 8.05", "Os 2.70 3.39 8.55", "Os 5.24 2.59 8.72", "Os 3.46 5.94 9.45", "Os 0.91 5.14 9.53", "Os 3.45 1.21 10.27", "Os 0.89 0.41 10.46", "Os 4.15 3.78 10.79", "Os 1.60 2.94 10.83", "Os 4.92 6.21 11.77", "Os 2.33 5.43 11.80", "Os 3.17 2.73 12.86", "Os 0.58 3.62 12.98", "Os 2.43 0.24 13.38", "Os 4.97 1.00 13.54", "Os 2.43 4.90 14.32", "Os 4.97 5.74 14.38", "Os 1.67 2.38 15.04", "Os 4.23 3.19 15.20", "Os 1.69 7.08 15.71", "Os 3.52 0.66 15.87", "Os 0.96 4.57 16.54", "Os 3.53 5.35 16.67", "Os 0.21 2.03 17.31", "Os 2.76 2.81 17.44", "Os 5.34 6.72 18.06", "Os 2.04 0.28 18.19", "Os 4.62 4.19 18.80", "Os 2.06 4.98 18.93", "Os 3.87 1.65 19.59", "Os 1.31 2.44 19.71", "Os 3.84 6.35 20.39", "Os 1.29 7.12 20.52", "Os 3.14 3.82 21.01", "Os 0.61 4.62 21.19", "Os 2.38 1.27 21.91", "Os 4.94 2.07 21.99", "Os 2.40 6.00 22.73", "Os 4.95 6.80 22.92", "Os 1.69 3.43 23.25", "Os 4.24 4.27 23.29", "Os 0.93 1.00 24.23", "Os 3.52 1.78 24.26"]}, "run_times": ["search for the boundary's low forms, on the learned potential NEP89 (in LAMMPS) and the learned potential PET-MAD, 2 runs: 277 to 324 s each on 16 vCPUs (AMD EPYC).", "r²SCAN relaxation of the bulk, in our DFT code (2 atoms): 34 s on 16 vCPUs (AMD EPYC).", "r²SCAN relaxation of one form of the boundary, with single points of it and of the perfect crystal, in our DFT code (64 atoms): 241 s on 16 vCPUs (AMD EPYC).", "r²SCAN single points of the bicrystal and the perfect crystal, in our DFT code (64 atoms): 802 s on 16 vCPUs (Intel Xeon).", "search for the weakest cut, on the learned potential PET-MAD (64 atoms): 59 s on 16 vCPUs (AMD EPYC).", "r²SCAN relaxation and single point of the cleaved cell, in our DFT code, 3 runs (38 to 64 atoms): 418 to 1,217 s each on 16 vCPUs (AMD EPYC, Intel Xeon).", "PBEsol relaxation of the bulk, in our DFT code (2 atoms): 21 s on 16 vCPUs (AMD EPYC).", "PBEsol single points of the bicrystal and the perfect crystal, in our DFT code (64 atoms): 308 s on 16 vCPUs (AMD EPYC).", "PBEsol single point of the cleaved cell, in our DFT code (64 atoms): 401 s on 16 vCPUs (AMD EPYC).", "RPBE relaxation of the bulk, in our DFT code (2 atoms): 18 s on 16 vCPUs (AMD EPYC).", "RPBE single points of the bicrystal and the perfect crystal, in our DFT code (64 atoms): 817 s on 16 vCPUs (Intel Xeon).", "RPBE single point of the cleaved cell, in our DFT code (64 atoms): 432 s on 16 vCPUs (AMD EPYC).", "search for the perfect crystal's weakest flat cut, on the learned potential PET-MAD (38 atoms): 32 s on 8 vCPUs (AMD EPYC)."]}